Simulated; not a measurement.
{"title": "Diffusion of K through IrAl, by Al vacancies", "series": ["Guests in IrAl, on the Al site", "K in intermetallic compounds, on a host atom's site"], "method": "Plane-wave PAW DFT in our DFT code, in a neutral periodic cell of the ideal crystal, of fixed size, at 0 K, with no zero-point energy or spin–orbit coupling. The learned potential PET-OMat-S 1.0 proposed starting structures, and gives none of the values. r²SCAN relaxed them with quicker settings: a 2×2×2 k-mesh, a smearing of 0.2 eV, coarser grids, larger cores for a host's late metals, and plane waves that fade out around 390 eV. r²SCAN's energies are single points at those structures, on a 5×5×5 mesh (interpolated from a coarser one) with that cutoff at 570 eV and a search for lower electronic and magnetic states, and are extrapolated from a smearing of 0.1 eV to none. PBEsol, RPBE and optB86b-vdW gave single points on the coarse mesh, with spin only where r²SCAN has moments and with those structures stretched to each one's own lattice, and take r²SCAN's correction for the mesh.", "search": "The potential found 12 forms and tried 67 paths between them. r²SCAN then made 10 relaxations, screened the saddles that could matter by single points, and made 2 climbing-image elastic bands, from bent starts. No saddle's vibrations were calculated. The search allows one vacancy, within 5.4 Å of the guest, and at most one host atom on a wrong site, so it leaves out clusters of vacancies. This is diffusion through the perfect lattice, while in a real film grain boundaries are often much faster.", "definitions": "The migration barrier is the highest saddle of the lowest path found on which the guest can travel without end, over the defect's lowest form. The pair has to travel as a whole, so the vacancy must also get round the guest, or leave it and come back. A binding energy is positive where the two attract. The activation energies are the highest saddle over the lone guest on its site, with and without the cost of making the vacancy, and hold at low temperature while few guests are paired. But where a vacancy costs less than the binding energy, most guests on these sites are paired in equilibrium, so the one with equilibrium vacancies counts from the pair, and equals the migration barrier. Clusters aren't allowed for. A guest that prefers another sort of site has to pay that difference too. A removed host atom joins its own pure element (face-centred cubic Ir; face-centred cubic Al), so energies for different sites aren't for one equilibrium. A relaxation volume is by how much the defect would swell a free crystal, and directions are on the conventional cell's three axes.", "known_errors": "Against measurements, the main method's activation energies with equilibrium vacancies, taken at a pure element's chemical potential or midway between the two and not at these records' narrower limits, were 51% off on average (2.25 eV, and at worst 101% too high, for Mo in MoSi₂) for 10 cases in TiC, ZrC, NbC, NiAl, MoSi₂, TiSi₂, CoSi₂ and TiN, and 9 were too high. That misses our mark for the values. The other functionals erred alike. The cell's size and the search's limits explain a part. The rest, which wasn't tested, is probably that real samples are off stoichiometry, and diffuse by clusters of defects or along boundaries. So diffusion in a real film may be many decades faster. The barrier wasn't checked apart from the other terms. In tests, a final mesh 1.6 times as dense moved 9 barriers by 0.01 eV on average (0.4% of their size, and 0.03 eV at most), and 21 vacancies' formation energies by 0.03 eV on average (1.4% of their size, and 0.13 eV at most). Cells of twice the size moved 14 barriers by 0.09 eV on average (3.0% of their size, and 0.39 eV at most), and 12 vacancies' formation energies by 0.07 eV on average (2.3% of their size, and 0.29 eV at most). VASP in our DFT code's place moved 7 barriers by 0.01 eV on average (0.3% of their size, and 0.02 eV at most), and 4 vacancies' formation energies by 0.01 eV on average (0.3% of their size, and 0.02 eV at most). The search can miss a lower path or form. Of 53 routes that a test searched again, twice as hard and with other potentials, 4 ended with a saddle or a resting form over 0.1 eV lower, and 2 with one that much higher, by up to 23% of the barrier. Binding energies are less sure in proportion. The denser mesh moved 7 of them by 0.03 eV on average (9% of their size, and 0.06 eV at most), and the larger cells moved 10 by 0.04 eV (10%, and 0.14 eV at most).", "doubts": ["Some of these results are doubtful; see the notes after them."], "host": {"name": "IrAl", "structure": "CsCl type", "space_group": "Pm-3m (221)", "r²SCAN lattice constants, Å": [2.994, 2.994, 2.994], "r²SCAN bulk modulus, GPa": 250, "supercell": "108 sites, at least 12.7 Å from their images", "formation energy, eV per atom": {"r²SCAN": -1.04, "PBEsol": -0.93, "RPBE": -0.92, "optB86b-vdW": -0.93}, "r²SCAN mean Bader charges, e": {"Ir": -2.33, "Al": 2.33}}, "values": {"migration barrier, eV": {"r²SCAN": 2.23, "PBEsol": 2.23, "RPBE": 1.98, "optB86b-vdW": 2.04}, "vacancy's formation energy, eV": {"against pure Al": {"r²SCAN": 1.37, "PBEsol": 1.52, "RPBE": 1.24, "optB86b-vdW": 1.32}}, "binding energy of the lowest pair, eV": {"r²SCAN": -0.33, "PBEsol": -0.29, "RPBE": -0.28, "optB86b-vdW": -0.29}, "activation energy at a fixed concentration of vacancies, eV": {"r²SCAN": 2.56, "PBEsol": 2.52, "RPBE": 2.26, "optB86b-vdW": 2.32}, "r²SCAN binding energy of a pair 5.19 Å apart, eV": -0.33, "the path's highest hop that moves the guest": {"in which": "the guest moves 2.62 Å", "its top over the lowest pair, eV": {"r²SCAN": 1.22, "PBEsol": 1.27, "RPBE": 1.07, "optB86b-vdW": 1.22}}, "directions": "That barrier is for travel in all three dimensions.", "agreement": "r²SCAN, PBEsol, RPBE and optB86b-vdW put the migration barrier from 1.98 to 2.23 eV, a spread of 11% of r²SCAN's value."}, "rates": {"about": "Each is log₁₀ of a rate in s⁻¹, as ν exp(−E/kT) with that functional's energy. ν is 6.9 THz, the frequency in a sine-shaped well of the limiting hop's r²SCAN height, length and mass. That leaves out the entropy and the number of equivalent hops, which can add two or more decades, and an error of 0.1 eV is 0.75 decades at 400 °C.", "one pair's passages over the highest saddle": {"100 °C": {"r²SCAN": -17.3, "PBEsol": -17.3, "RPBE": -13.9, "optB86b-vdW": -14.7}, "400 °C": {"r²SCAN": -3.8, "PBEsol": -3.9, "RPBE": -2.0, "optB86b-vdW": -2.4}, "800 °C": {"r²SCAN": 2.4, "PBEsol": 2.4, "RPBE": 3.6, "optB86b-vdW": 3.3}}}, "the lowest form, in r²SCAN": {"form": "The guest is on a site of Al, 0.01 Å from its centre. Empty site: Al (5.2 Å from the guest).", "guest's nearest atoms' distances, Å": {"Ir": [2.73, 2.73, 2.73, 2.74, 2.74, 2.74, 2.75, 2.75], "Al": [2.99, 2.99, 2.99, 3.0, 3.0, 3.01]}, "guest's Bader charge, e": 0.52, "guest's Bader volume, Å³": 11.1, "guest's moment, μB": 0.0, "relaxation volume, Å³": 3.1, "atoms around the guest (x y z from it, Å)": "Ir 1.58 1.58 1.58; Ir -1.57 1.58 -1.58; Ir -1.58 -1.58 1.58; Ir -1.57 -1.58 -1.59; Ir 1.59 1.57 -1.59; Ir 1.59 -1.59 1.57; Ir 1.59 -1.58 -1.59; Ir -1.59 1.59 1.59; Al -0.01 2.99 0.01; Al -2.99 0.01 0.01; Al -0.01 0.01 2.99; Al 3.00 -0.01 -0.01; Al 0.01 -3.00 -0.01; Al 0.01 -0.01 -3.01"}, "the highest saddle, in r²SCAN": {"on a hop in which": "an atom of Al moves 2.87 Å", "that atom's nearest atoms' distances, Å": {"Ir": [2.31, 2.31, 2.33, 2.33]}, "guest's nearest atoms' distances, Å": {"Ir": [2.7, 2.7, 2.72, 2.72, 2.79, 2.79, 2.8, 2.8], "Al": [3.0, 3.0, 3.04, 3.04, 3.1, 3.15]}, "guest's Bader charge, e": 0.53, "guest's Bader volume, Å³": 11.4, "guest's moment, μB": 0.0, "relaxation volume, Å³": 11.6, "atoms around the guest (x y z from it, Å)": "Ir -1.43 -1.61 1.63; Ir -1.43 -1.61 -1.63; Ir -1.32 1.59 -1.78; Ir -1.32 1.59 1.78; Ir 1.69 1.56 -1.58; Ir 1.69 1.56 1.58; Ir 1.70 -1.58 -1.56; Ir 1.70 -1.58 1.56; Al 0.07 2.99 0.00; Al 0.11 -2.99 0.00; Al 0.15 -0.05 -3.03; Al 0.15 -0.05 3.03; Al 3.10 -0.01 0.00; Al -2.78 1.48 0.00"}, "path": {"about": "Energies here are r²SCAN's with the quicker settings, over form A, which is the lowest with the final ones. These hops can be repeated without end, and each round advances the guest by 2.12 Å along [1 0 -1] on average.", "forms": {"A": {"energy, eV": 0.0, "form": "The guest is on a site of Al, 0.01 Å from its centre. Empty site: Al (5.2 Å from the guest)."}, "B": {"energy, eV": 0.03, "form": "The guest is on a site of Al, 0.01 Å from its centre. Empty site: Al (4.2 Å from the guest)."}, "C": {"energy, eV": 0.07, "form": "The guest is on a site of Al, 0.19 Å from its centre. Empty site: Al (2.8 Å from the guest)."}}, "hops": [{"from": "B", "to": "C", "in which": "an atom of Al moves 2.87 Å", "top, eV": 2.21}, {"from": "C", "to": "C", "in which": "the guest moves 2.62 Å", "top, eV": 1.18}, {"from": "C", "to": "B", "in which": "an atom of Al moves 2.87 Å", "top, eV": 2.21}]}, "notes_on_the_results": {"doubts": ["In r²SCAN this ideal crystal would gain by forming vacancies at any chemical potentials, so a real one probably differs from it, and nothing is given for an equilibrium.", "In r²SCAN the guest and a vacancy on the Al sites still repel by 0.33 eV when 5.19 Å apart. If that comes from the cell's size, that site's solution, binding and activation energies are off by up to as much.", "A host atom's hop limits the path, and atoms can take wrong sites well under its top. Cycles with two host atoms on wrong sites weren't tried, so the barrier is an upper bound."]}, "run_times": ["r²SCAN relaxation of the perfect supercell, in our DFT code (108 atoms): 48 s on 16 vCPUs (AMD EPYC).", "r²SCAN single points at the full cutoff, on the fine mesh with a search for lower electronic states, and on the coarse mesh, in our DFT code, 7 runs (107 to 108 atoms): 35 to 43 s each on one H100.", "single points in PBEsol, RPBE, optB86b-vdW, in our DFT code, 4 runs (107 to 108 atoms): 10 to 22 s each on one H100.", "relaxations of a reference crystal or molecule in each functional, in our DFT code, 8 runs (1 to 2 atoms): 6 to 20 s each on 8 vCPUs (AMD EPYC, Intel Xeon 6975P-C).", "a search for forms and paths with the learned potential PET-OMat-S 1.0, which only proposes structures (107 atoms): 496 s on 8 vCPUs (Intel Xeon).", "a stretch of the search for the lowest path, which is many r²SCAN relaxations and elastic bands, in our DFT code (107 atoms): 54 s on one H100.", "a search for single sites' forms with the learned potential PET-OMat-S 1.0, which only proposes structures, 2 runs (107 to 108 atoms): 29 to 178 s each on 4 vCPUs (Intel Xeon).", "r²SCAN relaxations of one site, in our DFT code, 2 runs (107 to 108 atoms): 61 to 69 s each on 8 vCPUs (AMD EPYC, Intel Xeon 6975P-C)."]}